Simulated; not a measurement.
{"formula": "ErPtSb", "space_group": "F-43m", "property": "band gap under pressure", "method": {"name": "r²SCAN, from cells of slightly less and more volume with the shape and atoms relaxed, at 0 K", "program": "our DFT code", "known_error": "In our tests of r²SCAN on nine mostly stiff crystals without moments, the gap's dE/d ln V was on average 1.0 eV from the measured one and its dE/dP 7 meV per GPa, though a soft crystal's error per GPa can be many times that; none of those tests used our PAW files with 4f in the core."}, "notes": ["With 4f held in the core, the band edges are those of the other electrons, and the real crystal may have a 4f level between them.", "The remaining notes are on the crystal's structure and ground state.", "Er is calculated as trivalent, with its 4f electrons held in the core, so their moment and levels are left out. Its PAW file is pslibrary's, regenerated with an added f projector that was set by agreement with VASP.", "The ground state's band edges weren't searched for again with spin–orbit coupling, so its gap with that may be too wide. The ground state's two gaps alone don't show whether spin–orbit coupling has inverted the bands.", "With spin–orbit coupling a gap in r²SCAN is usually too narrow, unless the bands are inverted, so it needn't be nearer the real one than the gap without.", "The ground state's values with spin–orbit coupling are our DFT code's without it, plus the changes that VASP finds in r²SCAN, since our DFT code can't add it with our PAW files that hold 4f electrons in the core."], "caution": "Some of these results are doubtful; see the notes after them.", "structure": {"cell": {"a": 6.53}, "sites": [["Er", "4a", 0, 0, 0], ["Pt", "4c", 0.25, 0.25, 0.25], ["Sb", "4b", 0.5, 0.5, 0.5]], "relaxed_in": "r²SCAN", "starting_structure": "a calculated one from the Materials Project"}, "values": {"gap_slope_with_pressure_meV_per_GPa": 71.5, "gap_slope_with_log_volume_eV": -8.09, "least_direct_gap_slope_with_log_volume_eV": -8.09, "hydrostatic_bulk_modulus_GPa": 113}, "ground_state": {"method": "r²SCAN", "program": "our DFT code", "energy_above_hull_meV_per_atom": 0, "band_gap_eV": 0.34, "band_gap_with_spin_orbit_eV": 0.11, "magnetic_order_without_4f_moments": "none"}, "notes_on_the_results": {"notes": ["With 1% less and more volume (steps of 0.01 in ln V), and the shape and atoms relaxed, the pressure changes by +1.16 and −1.10 GPa, which is a bulk modulus of 113 GPa.", "The r²SCAN gap changes by +82 meV when squeezed and by −80 meV when stretched, so dE/d ln V is −8.09 eV and dE/dP is 71.5 meV per GPa.", "The gap stays direct, so the least direct gap has nearly the same slope.", "Spin–orbit coupling more than halves the gap in r²SCAN, so these values, which leave it out, may be far off.", "The remaining notes are on the crystal's structure and ground state.", "Without spin–orbit coupling, a narrow gap in r²SCAN of a compound of Sb, Te, Hg or Tl can be too wide as well as too narrow."]}, "run_times": {"this_property": ["Our DFT code, r²SCAN relaxation in a fixed cell, 3 runs (3 atoms, 8×8×8 k-mesh, 1 step): 5 to 7 s each on 4 vCPUs (AMD EPYC), summing to 19 s.", "Our DFT code, r²SCAN single point with band energies, 3 runs (3 atoms, 7×7×7 k-mesh, bands at 32 k-points): 5 to 6 s each on 4 vCPUs (AMD EPYC), summing to 17 s.", "Together these used 2.4 vCPU-minutes."]}}